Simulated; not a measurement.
{"formula": "Pt2In2Ga", "space_group": "Immm", "property": "electric field gradients and quadrupole couplings", "method": {"name": "r²SCAN", "program": "dft", "known_error": "These runs use's own PAW data, which differ from the ground state's."}, "notes": ["The gradients are for atoms at rest. Vzz is the tensor's principal value of largest size. A coupling is the size of eQVzz/h, for the isotope's tabulated quadrupole moment Q (Stone, IAEA, INDC(NDS)-0833, 2021).", "Spin–orbit coupling is left out, which can move the gradients at and beside Pt and In. In our tests it moved some heavy elements' by next to nothing, and Bi's in Bi₂Se₃ by over half.", "We haven't compared a gradient at Pt with measurement, so the known error doesn't cover it."], "caution": "Some of these results are doubtful; see the notes after them.", "structure": {"cell": {"a": 4.129, "b": 5.499, "c": 8.222}, "sites": [["Pt", "4g", 0, 0.2549, 0], ["In", "4i", 0, 0, 0.3065], ["Ga", "2b", 0, 0.5, 0.5]], "relaxed_in": "r²SCAN", "starting_structure": "a calculated one from the Alexandria database"}, "values": {"sites": {"Pt": {"Vzz_1e21_V_per_m2": -16.5, "asymmetry": 0.03, "Vzz_axis": "along b (towards a neighbouring Pt)"}, "In": {"Vzz_1e21_V_per_m2": -4.43, "asymmetry": 0.81, "isotope": "115In", "quadrupole_coupling_size_MHz": 82.7, "highest_NQR_line_MHz": 13.0}, "Ga": {"Vzz_1e21_V_per_m2": 17.7, "asymmetry": 0.62, "isotope": "69Ga", "quadrupole_coupling_size_MHz": 73.1, "highest_NQR_line_MHz": 38.8}}}, "ground_state": {"method": "r²SCAN", "program": "dft", "energy_above_hull_meV_per_atom": 95, "magnetic_order": "none"}, "notes_on_the_results": {"notes": ["By Löwdin's projections in the DFT code, Pt's d orbitals hold 9.03 electrons, and dxy + dx²−y² − (dxz + dyz)/2 − dz² is +0.05, with z along the axis of Vzz. These counts move charge from anions to cations, so they compare only between sites with like neighbours, and to about 0.03 electron. A positive imbalance makes Vzz more positive, but uneven p orbitals, which aren't counted, often outweigh it.", "The gradient at Pt is what is left of large parts that cancel.", "At In and Ga, a coarser mesh of k-points may change the gradient by up to a quarter, or by 0.04 × 10²¹ V/m² where it is small.", "Where the asymmetry is near 1, Vzz's sign and axis say little."]}, "run_times": {"this_property": ["r²SCAN single point with electric field gradients (5 atoms, 4,000 k-points): 40 s on 4 vCPUs (Intel Xeon).", "r²SCAN single point with electric field gradients on a coarser k-mesh as a check (5 atoms, 2,048 k-points): 21 s on 4 vCPUs (Intel Xeon).", "r²SCAN single point (5 atoms, 864 k-points): 20 s on 4 vCPUs (Intel Xeon).", "Together these used 5.4 vCPU-minutes."]}}